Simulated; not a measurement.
{"formula": "SrZn2P2", "space_group": "P-3m1", "property": "Seebeck coefficient against doping and temperature", "of": {"carriers": "holes"}, "method": {"name": "Boltzmann equation at a constant relaxation time, on HSE06's bands with spin–orbit coupling, as our own script fitted them to its levels and r²SCAN's", "program": "The DFT code and BoltzTraP2 26.3.1"}, "notes": ["BoltzTraP2 interpolated the bands from 637 k-points that symmetry leaves distinct, and misses further points near the edges by about 1 meV.", "Each mass is that of one parabolic band with as many holes and the same conductivity or Seebeck coefficient.", "The values without an axis are for grains of all orientations side by side.", "While one sign of carrier conducts, the coefficient depends on how the relaxation time changes with energy, and not on its length. The second set of values has scattering in proportion to the density of states, which in doped crystals missed measurements by more, nearly always falling short, and sometimes had the wrong sign.", "Doping only moves the Fermi level in the static crystal's bands, which is crude at 10²¹ per cm³. Phonon drag and polarons are left out, and whether the crystal can be so doped or so heated isn't calculated."], "caution": "Some of these results are doubtful; see the notes after them.", "values": {"net_doping_per_cm3": [1e+18, 1e+19, 1e+20, 1e+21], "seebeck_coefficient_microvolt_per_K": {"300 K": [442, 254, 101, 34], "600 K": [554, 358, 181, 65], "900 K": [621, 424, 237, 93]}, "seebeck_coefficient_with_scattering_by_density_of_states_microvolt_per_K": {"300 K": [330, 165, 54, 13], "600 K": [463, 272, 112, 27], "900 K": [534, 338, 160, 42]}, "seebeck_coefficient_by_axis_microvolt_per_K": {"a": {"300 K": [440, 253, 98, 33], "600 K": [549, 354, 175, 65], "900 K": [616, 419, 232, 94]}, "c": {"300 K": [448, 260, 111, 34], "600 K": [571, 376, 198, 66], "900 K": [639, 442, 253, 92]}}, "conductivity_over_relaxation_time_1e18_per_ohm_m_s": {"300 K": [0.068, 0.67, 6.3, 52], "600 K": [0.062, 0.62, 6.0, 51], "900 K": [0.059, 0.58, 5.7, 49]}, "conductivity_over_relaxation_time_by_axis_1e18_per_ohm_m_s": {"a": {"300 K": [0.081, 0.8, 7.4, 56], "600 K": [0.073, 0.73, 6.9, 55], "900 K": [0.067, 0.67, 6.4, 53]}, "c": {"300 K": [0.041, 0.4, 4.0, 45], "600 K": [0.041, 0.41, 4.2, 43], "900 K": [0.042, 0.42, 4.2, 41]}}, "undoped_seebeck_coefficient_microvolt_per_K": {"900 K": -149}, "undoped_seebeck_coefficient_with_scattering_by_density_of_states_microvolt_per_K": {"900 K": 210}, "undoped_seebeck_coefficient_by_axis_microvolt_per_K": {"a": {"900 K": -262}, "c": {"900 K": 561}}, "undoped_conductivity_over_relaxation_time_1e18_per_ohm_m_s": {"900 K": 0.0014}, "undoped_conductivity_over_relaxation_time_by_axis_1e18_per_ohm_m_s": {"a": {"900 K": 0.0018}, "c": {"900 K": 0.00058}}, "undoped_carriers_of_each_sign_per_cm3": {"900 K": 1.1e+16}, "fermi_level_below_the_valence_band_top_eV": {"300 K": [-0.05, 0.01, 0.12, 0.39], "600 K": [-0.18, -0.06, 0.09, 0.38], "900 K": [-0.34, -0.16, 0.04, 0.36]}, "conductivity_mass_in_electron_masses": {"300 K": [0.42, 0.42, 0.45, 0.54], "600 K": [0.45, 0.45, 0.47, 0.55], "900 K": [0.48, 0.48, 0.5, 0.57]}, "seebeck_mass_in_electron_masses": {"300 K": [0.67, 0.7, 0.78, 1.1], "600 K": [0.8, 0.81, 0.87, 1.1], "900 K": [0.9, 0.91, 0.95, 1.1]}, "highest_power_factor_over_relaxation_time_1e10_W_per_m_K2_s": {"300 K": 7.0, "600 K": 24, "900 K": 45}, "doping_at_that_power_factor_per_cm3": {"300 K": 4e+20, "600 K": 5e+20, "900 K": 6e+20}, "seebeck_coefficient_at_that_power_factor_microvolt_per_K": {"300 K": 57, "600 K": 97, "900 K": 122}, "with_a_coefficient_of_at_least_100_microvolt_per_K": {"highest_power_factor_over_relaxation_time_1e10_W_per_m_K2_s": {"300 K": 6.4, "600 K": 24}, "doping_at_that_power_factor_per_cm3": {"300 K": 7e+19, "600 K": 4e+20}, "seebeck_coefficient_at_that_power_factor_microvolt_per_K": {"300 K": 119, "600 K": 100}}, "gap_of_these_bands_eV": 1.45}, "structure": {"cell": {"a": 4.08, "c": 7.103}, "sites": [["Sr", "1a", 0, 0, 0], ["Zn", "2d", "1/3", "2/3", 0.3708], ["P", "2d", "1/3", "2/3", 0.7243]], "relaxed_in": "r²SCAN", "starting_structure": "a calculated one from the Materials Project"}, "ground_state": {"method": "r²SCAN", "program": "dft", "energy_above_hull_meV_per_atom": 0, "magnetic_order": "none"}, "notes_on_the_results": {"notes": ["The bands are r²SCAN's, corrected by a fit to HSE06's own levels at 80 k-points. Near the edges the fit misses a point that is left out of it by about 5 meV, on average.", "The bands have a gap of 1.45 eV, against a gap of 1.08 eV in r²SCAN with spin–orbit coupling.", "Within 0.3 eV of their top, the valence bands have maxima at Γ (one valley), at Γ (one valley, 0.04 eV lower) and at Γ (one valley, 0.18 eV lower).", "The undoped values hang on the gap, and the coefficient above all on the assumption that electrons and holes have the same relaxation time. At 900 K the two sets disagree even in its sign, so the bands alone don't settle it. At 900 K they hold only for a perfect crystal, since a real one's defects can outnumber so few carriers. At 300 and 600 K the gap is too wide for the sums to give them.", "The highest power factor is sought among the dopings of 10¹⁷ to 10²¹ per cm³ that give the coefficient the carriers' own sign, and leave the Fermi level within 0.5 eV of the gap. At 300 and 600 K its coefficient is under 100 μV/K in size, so the carriers' own conduction of heat would leave a poor thermoelectric.", "The remaining notes are on the crystal's structure and ground state.", "At its size, the gap in r²SCAN is typically 20 to 40% too narrow, by our tests, and can be under half the real one."], "on_the_method": {"known_error": "In our only tests with gaps over 1 eV in r²SCAN, on three oxides and TiCoSb, whose gaps reach 2.2 eV, it fell short of all 14 measured coefficients, typically by a third."}}, "run_times": {"this_property": ["r²SCAN+SOC single point with band energies, 4 runs (5 atoms, 144 k-points): from 9 s (bands at 54 k-points) to 17 s (bands at 253 k-points) on 16 vCPUs (AMD EPYC), summing to 54 s.", "r²SCAN+SOC single point with band energies, 4 runs (5 atoms, 144 k-points): from 9 s (bands at 4 k-points) to 13 s (bands at 24 k-points) on 4 vCPUs (AMD EPYC), summing to 44 s.", "Gaussian-process model of a hybrid's correction to the bands, 4 runs: 1 to 2 s each on 4 vCPUs (AMD EPYC), summing to 5 s.", "HSE06+SOC single point with band energies, 3 runs (5 atoms, 75 k-points, light settings): from 36 s to 41 s (both of those: bands at 20 k-points) on 16 vCPUs (AMD EPYC), summing to 1.9 min.", "BoltzTraP2, band interpolation and Boltzmann transport (5 atoms, 6 bands, 637 irreducible k-points): 33 s on 4 vCPUs (AMD EPYC).", "BoltzTraP2, band interpolation and search for valleys (5 atoms, 6 bands, 637 irreducible k-points): 32 s on 4 vCPUs (AMD EPYC).", "Together these used 53 vCPU-minutes."]}}